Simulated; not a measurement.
{"property": "binding of a point defect to a dislocation", "host": "CdTe", "host_structure": "zinc-blende", "dislocation": "perfect screw dislocation", "burgers_vector": "1/2⟨110⟩, 4.64 Å long", "line": "⟨110⟩", "form": "shuffle set, in the middle of a six-membered ring (rings as seen along the line)", "defect": "Se in place of Te", "series": ["Substitutes for Te, and its vacancy, at the perfect screw dislocation (shuffle set) in CdTe, by defect", "Se in place of Te at the dislocations of CdTe, by dislocation"], "definition": "The defect's energy in the perfect crystal less that at its best place found at the core, each over the same cell without it, so that a positive value means attraction. The defect is defined by the atoms added and removed, and may take any shape. The main value has the Fermi level at the middle of each method's own gap, and on each side the charge that HSE06 makes stable there, among those found. The cores' own bands keep their filling.", "cell": "A periodic cell of 576 atoms, 18.5 Å long along the line, has two straight dislocations of opposite sign. Each lies 23 Å from the nearest other, and the cell was strained to cancel its mean stress, except along the line. They were begun undissociated, and the cell is too small for widely split partials. One dislocation takes the defect.", "method": "Plane-wave PAW DFT in our DFT code, at 0 K, with no vibrations or spin–orbit coupling. Every run has a cutoff of 330 eV (the middle of its fade, and below the program's default for many elements), with our DFT code's larger frozen core for Cd and Te, and Gaussian smearing of 0.01 eV. r²SCAN relaxed the structures, at its own lattice. The values in HSE06 and a dielectric-dependent r²SCAN hybrid (13.3% exact exchange, which is 1/ε∞ in r²SCAN) are single points on those. Each supercell's energy follows our DFT code's search for lower electronic states, magnetic ones included. The reference is a perfect supercell of 576 atoms with the same length along the line. Forces are under 0.02 eV/Å, at the k-point (¼, ¼, ¼). Charged cells have Kumagai and Oba's correction, with r²SCAN's static permittivity (a mean of 10.7), and the two cells are aligned by the potential at the atoms farthest from the cores. A charge counts only where our own test finds its carriers bound to the defect, and not spread through the cell or along a core. A carrier that only a hybrid's own relaxation would trap is missed.", "search": "At the core the learned potential PET-MAD made 57 relaxations, from unlike sites and from random leaps. At each charge of the main search another learned potential relaxed 35 starts. DFT relaxed 12 structures: the lowest of those and some sites picked for their strain or bonding, and at other charges its own lowest and some with a bond opened. The perfect crystal was searched likewise, with 3 in DFT.", "known_errors": "This kind of calculation missed its small check against measurements. In Si, r²SCAN binds neutral O 44% and neutral B 90% more strongly than measured, and neutral Au 53% more weakly, though measurements average over sites. A weaker check of sites, mostly against images of nitride alloys, passed with 9 of 10: in eight cases in GaN, AlN and diamond (four from one experiment) r²SCAN puts the solute on the observed side of the core, as its size alone would, and in GaN it picks the dislocation that gathers more Al, but not the one that gathers more Mg. Binding energies in other hosts, and the charge levels, are unchecked. In 15 repeats, a cell with 1.8 times the atoms changed r²SCAN's binding by 0.025 eV (3%) on average, and by up to 0.08 eV (20%) for a charged dopant in GaAs. In 5, a longer line changed it by 0.016 eV (1%) on average. In 29 random cases, two searches from different seeds, one twice as wide and neither with exchanges of atoms, gave main values within 0.05 eV in 25. For a vacancy and an interstitial in SiC they differed by 0.6 and 0.7 eV (19 and 66%). In 6 cases the energy at some charge differed by over 0.1 eV, so the other charges and the levels are less sure. On 67 bindings in 14 semiconductors, r²SCAN in VASP differed by 0.024 eV (2%) on average, and at most by 0.18 eV (43%), for Cu in InP. That leaves out five in which VASP ended in another spin state, and those in which it gave no value. In 58 tests of r²SCAN, PBEsol and RPBE on small cells, these settings gave forces within 0.5% of those at 600 eV with the default cores.", "doubts": ["Some of these results are doubtful; see the notes after them."], "charge": {"at_the_core": 0, "in_the_perfect_crystal": 0}, "binding_energy_eV": {"r²SCAN": 0.01, "HSE06": 0.01, "dielectric-dependent r²SCAN hybrid": 0.01}, "agreement": "At least one is within 0.03 eV of zero, so the sign is unsure. They span 0.00 eV, or 0% of their mean size.", "by_charge": {"+2": {"r²SCAN at the core": "leaves holes in a band", "r²SCAN in the perfect crystal": "leaves holes in a band"}, "0": {"r²SCAN at the core": "4 Cd at 2.68–2.76 Å, 0.0 μB", "r²SCAN in the perfect crystal": "4 Cd at 2.69 Å, 0.0 μB", "binding_eV": {"r²SCAN": 0.01, "HSE06": 0.01}}, "−2": {"r²SCAN at the core": "leaves electrons in a band", "r²SCAN in the perfect crystal": "leaves electrons in a band"}}, "charge_levels": {"about": "Transitions between the charges that count, in eV above the perfect crystal's valence edge, so with no shallow, hydrogen-like ones. HSE06 has only the charges that r²SCAN makes stable, or nearly so, in or near its gap, at the core or in the crystal. The core's are given only within the window in which the clean core stays neutral, as judged by the clean array's bands and by opening a bond to trap two carriers. Here it's narrowed by a deeper trap, which separate runs found by relaxing a guest's charged form without the guest.", "r²SCAN": {"crystal's_gap": 1.17, "in_the_perfect_crystal": "none found", "window": [0.12, 1.07], "at_the_core": "none found", "binding_eV_with_the_Fermi_level_at_the_window's_ends": [0.01, 0.01]}, "HSE06": {"crystal's_gap": 1.52, "in_the_perfect_crystal": "none found", "window": [0.25, 1.41], "at_the_core": "none found", "binding_eV_with_the_Fermi_level_at_the_window's_ends": [0.01, 0.01]}}, "by_place": {"about": "r²SCAN's binding at each unlike place that it relaxed, with the charge 0 there and in the perfect crystal.", "columns": ["x from the core's middle (Å)", "y", "the clean site's volume (% over the crystal's)", "nearest atoms", "binding (eV)"], "rows": [[2.8, -1.9, -2.9, "4 Cd at 2.68–2.76 Å", 0.01], [-13.6, 9.4, -0.1, "4 Cd at 2.69–2.70 Å", 0.0, "between the dislocations"], [-5.3, -1.8, 0.1, "4 Cd at 2.68–2.74 Å", -0.02], [3.8, 5.6, 0.7, "4 Cd at 2.68–2.72 Å", -0.02], [-2.8, 2.0, -0.1, "4 Cd at 2.71–2.76 Å", -0.04], [-1.0, -1.9, -1.4, "3 Cd at 2.59–2.64 Å", -0.06]]}, "structures_in_r²SCAN": {"about": "Of the main states. Atoms are given in Å from the guest, with z along the line, and at the core y normal to {111}. The crystal's nearest neighbours are 2.84 Å apart. A Löwdin charge depends on its basis, and suits only a comparison of the two places.", "clean_core": {"period_ang": 4.64, "in_9.27_ang_of_line": {"rings_of_3_4_5_or_7_atoms": {}, "atoms_without_their_four_usual_neighbours": {}}, "shortest_and_longest_bonds_ang": {"Cd–Te": [2.8, 3.01]}, "least_and_greatest_bond_angle_deg": [89, 134]}, "at_the_core": {"ang_from_the_core's_middle": 3.3, "clean_site's_Voronoi_volume_percent_over_the_crystal's": -2.9, "clean_site's_neighbours": {"Cd": 4}, "electron's_potential_energy_at_the_clean_site_over_the_far_atoms'_eV": 0.02, "nearest_atoms": "4 Cd at 2.68–2.76 Å", "ang_off_its_site": 0.01, "host_atoms_that_moved_over_0.3_bonds": 0, "Lowdin_charge_e": -1.06, "moment_added_to_the_cell_muB": 0.0, "atoms": ["Se 0.00 0.00 0.00", "Cd 2.51 0.89 0.28", "Cd 0.06 -2.67 -0.29", "Cd -1.33 0.94 -2.21", "Cd -1.34 0.93 2.22", "Te -3.89 0.16 1.07", "Te -1.53 3.60 -1.02", "Te 3.97 -0.01 -2.02", "Te 1.40 -3.73 2.00", "Te 2.46 3.69 0.95", "Te -2.58 -3.64 -0.87", "Te 0.02 0.00 4.59", "Te 0.01 -0.01 -4.60", "Te 3.98 0.00 2.55", "Te 1.39 -3.74 -2.57", "Cd 1.10 4.65 -1.33", "Cd -3.94 -2.68 1.41"]}, "in_the_perfect_crystal": {"nearest_atoms": "4 Cd at 2.69 Å", "ang_off_its_site": 0.0, "host_atoms_that_moved_over_0.3_bonds": 0, "Lowdin_charge_e": -1.08, "moment_added_to_the_cell_muB": 0.0, "relaxation_volume_from_the_cell's_pressure_ang3": -14.0, "atoms": ["Se 0.00 0.00 0.00", "Cd 0.00 -2.69 0.00", "Cd 2.54 0.90 0.00", "Cd -1.27 0.89 2.20", "Cd -1.27 0.89 -2.20", "Te -1.32 3.74 2.30", "Te -1.32 3.74 -2.30", "Te 2.65 3.74 0.00", "Te -3.97 0.00 2.30", "Te -3.97 0.00 -2.30", "Te 3.97 0.00 2.29", "Te 3.97 0.00 -2.29", "Te 1.32 -3.75 2.29", "Te -2.65 -3.75 0.00", "Te 1.32 -3.75 -2.29", "Te 0.00 0.00 4.60", "Te 0.00 0.00 -4.60"]}}, "notes_on_the_results": {"doubts": ["The defect is hardly bound or is repelled, so the value is only that of the best place tried, 3 Å from the core's middle, and would tend to zero farther out."]}, "run_times": ["r²SCAN relaxation of the host alone in the dipole's cell, with a search for lower electronic states, in our DFT code (576 atoms): 68 s on one H100.", "a search of a defect's sites and shapes, with the learned potential PET-MAD, 2 runs (576 atoms): 108 to 217 s each on 16 vCPUs (AMD EPYC 9755, Intel Xeon).", "r²SCAN relaxation of the defect in the dipole's cell, with a search for lower electronic states, in our DFT code, 12 runs (576 atoms): 76 to 100 s each on one H100.", "relaxations with a learned potential, and not DFT, 6 runs (576 atoms): 4 to 9 s each on one shared H100.", "HSE06 single point of the defect in the dipole's cell, with a search for lower electronic states, in our DFT code, 2 runs (576 atoms): 189 to 193 s each on one H100.", "HSE06 single point of the host alone in the dipole's cell, with a search for lower electronic states, in our DFT code (576 atoms): 155 s on one H100.", "r²SCAN relaxation of carriers that the clean core traps, in the dipole's cell, with a search for lower electronic states, in our DFT code (576 atoms): 76 s on one H100.", "r²SCAN relaxation of carriers that the clean core traps, in the dipole's cell, with a search for lower electronic states, in our DFT code (576 atoms): 81 s on one H200.", "dielectric-dependent r²SCAN hybrid single point of the defect in the dipole's cell, with a search for lower electronic states, in our DFT code (576 atoms): 287 s on one H100.", "dielectric-dependent r²SCAN hybrid single point of the host alone in the dipole's cell, with a search for lower electronic states, in our DFT code (576 atoms): 225 s on one H100.", "r²SCAN relaxation of the host alone in the perfect supercell, with a search for lower electronic states, in our DFT code (576 atoms): 61 s on one H100.", "r²SCAN relaxation of the defect in the perfect supercell, with a search for lower electronic states, in our DFT code, 3 runs (576 atoms): 75 to 100 s each on one H100.", "HSE06 single point of the defect in the perfect supercell, with a search for lower electronic states, in our DFT code (576 atoms): 206 s on one H100.", "HSE06 single point of the host alone in the perfect supercell, with a search for lower electronic states, in our DFT code (576 atoms): 135 s on one H200.", "dielectric-dependent r²SCAN hybrid single point of the defect in the perfect supercell, with a search for lower electronic states, in our DFT code (576 atoms): 258 s on one H100.", "dielectric-dependent r²SCAN hybrid single point of the host alone in the perfect supercell, with a search for lower electronic states, in our DFT code (576 atoms): 201 s on one H200."]}